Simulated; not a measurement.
{"formula": "SmS", "space_group": "Fm-3m", "property": "sound speeds, the Debye temperature, and rough estimates of the thermal conductivity", "method": {"name": "Christoffel's equation for sound, starting from the crystal as relaxed in PBE", "program": "dft", "run_in": "PBE", "by_quantity": ["Debye temperature, longitudinal speed of sound, transverse speed of sound: PBE, from the elastic constants"], "in_general": "The elastic constants, from strained cells in the ground state's own method, give the speeds and the Debye temperature. Cahill's model gives the conductivity of a glass, and Slack's formula a rough one for the crystal, with no scattering calculated and the anharmonicity guessed from Poisson's ratio. In our test on 51 measured crystals, with r²SCAN's elastic constants, Slack's was typically off by a factor of 2.6, either way. The ground state's own program gives the stresses. Our own scripts fit the elastic constants to them, and apply the published formulas.", "caveats": ["The ground state's runs didn't search the filling of the open d or f shell, so a state of lower energy, perhaps with a gap, may have been missed.", "Its ground states have the 4f electrons of Sm in the valence, without multiplets, so a moment is a spin moment alone. The real Sm²⁺ ion has no moment in its ground state, since its orbital moment cancels its spin. So the magnetic order here isn't real, though in our tests with r²SCAN+U it moved the gap by 0.5 eV."]}, "structure": {"cell": {"a": 5.812}, "sites": [["Sm", "4a", 0, 0, 0], ["S", "4b", 0.5, 0.5, 0.5]], "relaxed_in": "PBE", "starting_structure": "a measured one from the Crystallography Open Database"}, "values": {"longitudinal_sound_speed_of_a_polycrystal_in_km/s": 4.23, "shear_sound_speed_of_a_polycrystal_in_km/s": 2.59, "Debye_mean_of_the_sound_speeds_in_km/s": 2.81, "highest_sound_speed_in_any_direction_in_km/s": 4.84, "lowest_sound_speed_in_any_direction_in_km/s": 2.2, "acoustic_impedance_of_a_polycrystal_in_MRayl": 26.1, "Debye_temperature_from_the_elastic_constants_in_K": 288, "least_lattice_thermal_conductivity_at_300_K_by_Cahill's_model_in_W/(m_K)": 0.59, "lattice_thermal_conductivity_at_300_K_by_Slack's_formula_in_W/(m_K)": null}, "notes_on_the_results": {"notes": ["Sound, from the elastic constants by the DFT code's PBE: in a polycrystal 4.23 km/s lengthwise and 2.59 in shear, from a bulk modulus of 55.3 GPa, a shear modulus of 41.5 GPa and a density of 6.17 g/cm³. Its acoustic impedance is 26.1 MRayl.", "The three waves' speeds in km/s are 4.84, 2.20 and 2.20 along a. Over all directions they range from 2.20 to 4.84.", "Debye temperature: 288 K, from a mean speed of 2.81 km/s, which is over the single crystal's directions and weights the slowest waves most.", "Cahill's model gives 0.59 W/(m K) at 300 K for the conductivity that its lattice would have as a glass, which is roughly the least that it could have.", "In PBE it is a metal, whose electrons carry and scatter heat, so Slack's estimate is left out."]}, "run_times": {"this_calculation": ["PBE relaxation in a fixed cell for the elastic constants, 2 runs (2 atoms, 20×20×20 k-mesh, spin-polarised, 1 step): 14 to 45 s each on 16 vCPUs.", "PBE relaxation in a fixed cell for the elastic constants (2 atoms, 20×20×20 k-mesh, spin-polarised, 1 step): 12 s on 4 vCPUs (AMD EPYC).", "Together these used 17 vCPU-minutes."]}}